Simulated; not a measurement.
{"property": "capture of carriers at a defect's level", "host": "α-Al₂O₃", "formula": "Al2O3", "space_group": "R-3c", "defect": "C on a site of O next to Ca on a site of Al", "symbol": "C_O–Ca_Al", "level": "(-2/-3)", "method": "Every value is calculated by DFT, and not measured, in our plane-wave PAW DFT code. Each is under its method's name: the screened hybrid HSE06; DD-r²SCAN, which is r²SCAN with a share of 1/ε∞ = 0.322 of unscreened exact exchange; the middle-range hybrid HISS; or plain r²SCAN, whose gap is too narrow. The cell has 190 sites, on r²SCAN's lattice, with one mean-value k-point and smooth cutoffs centred on 510 eV (HSE06 and HISS) and 540 eV (DD-r²SCAN and r²SCAN). Each charge's start came from a search of many sites, shapes and spins in r²SCAN and HSE06, on an earlier build. HSE06 relaxed those starts. To find two states that a downhill path joins, one charge's structure is then given the other charge and relaxed. Each method relaxed both states at those spins, and followed each along the line through the minima, with closed shells kept unpolarised. Lower electronic states were searched for at both minima's structures, and not at the other points. The points take a looser SCF tolerance than the default, which moved a test's energy by under 0.2 meV. Where the carrier leaves its orbital on the defect, the difference of the two curves is extended as a straight line. Levels have Kumagai and Oba's correction (Phys. Rev. B 89, 195205), and count from that method's own band edges. The ions beyond the cell are added, as a second vibration that a point charge displaces, to the relaxation energies, Huang–Rhys factors, light, barriers and cross-sections. Cross-sections follow Alkauskas, Yan and Van de Walle (Phys. Rev. B 90, 075202), on each method's anharmonic curves. All take HSE06's electron–phonon coupling with the bands within 26 meV of the edge, uncorrected for the cell's charge, and a point charge's Sommerfeld factor at HSE06's harmonic mean mass. That analysis is by our own code. There is no spin–orbit coupling, dispersion term, vibrational entropy or narrowing of the gap by vibrations.", "lab_check": {"result": "This kind missed most of the marks that were set before it was compared with measurements. Only its levels passed. The figures are HSE06's, mostly for Si, Ge and GaN, and no gate oxide or silicon nitride was checked.", "levels": "Passed in HSE06 and DD-r²SCAN, and missed in the other two. 55 of 57 were found, and missed by 0.13 eV on average (10% of the gap), and by up to 0.67. DD-r²SCAN's missed by 0.13, HISS's by 0.18 and r²SCAN's by 0.28. Differences within a host missed by 0.14 eV, which is 90% of their mean size, though those over 0.2 eV had the right sign in 93% of pairs. The only three in oxides (Ga₂O₃ and ZnO) were all about 0.4 eV too shallow (34 to 71% of their depth). HSE06's gaps of GaN and AlN are 8% too narrow, and the other hybrids' 5 to 16% too wide. Oxides' gaps may be further off.", "relaxation_energies": "Missed. 20 were too large by 0.17 eV on average (53% of the measured mean), as an offset and not a factor, and the other hybrids' were larger still. In GaN about 0.07 eV of that comes from how the measured ones are defined. Changes within a host were good to 28%, and those over 0.1 eV had the right sign in 96% of pairs. Ten phonon energies were 37% too low, largely as they leave out the ions beyond the cell.", "light": "Missed. All 16 energies were too low, by 0.45 eV on average (17%; DD-r²SCAN's missed by 12% and HISS's by 11%) and by up to 1.3 in ZnO, though changes over 0.2 eV within a host all had the right sign. Ten widths in GaN were within 11% on average, but their order was unreliable.", "cross_sections": "Missed badly. 30 of 44 got a value. The 16 that release under three times their relaxation energy were off by a median factor of 10, and by up to 10⁵. The other 14 were off by a median factor of about 6,000, and by up to 10¹⁰ or more, nearly all too low, as were all 7 at attractive centres.", "barriers": "Missed. The cross-sections' own had a value for only 11, which missed by 0.02 eV on average, or as much as their size. Of the 16 classical barriers on the curves, 8 were under 0.1 eV, and the rest were 0.12 to 2.3 eV. So a high barrier or a small cross-section here doesn't show that the real capture is slow."}, "known_error": "A random sample, of 69 levels of 25 defects, was repeated in HSE06 in a cell about twice as large, at one k-point. In gaps over 2 eV the levels moved by 0.3% of the gap on average, the relaxation energies by 1.5% of their mean and the barriers by 5% of theirs. In narrower gaps those were 1.3%, 7% and 27%, the last mostly in a few cases. Cross-sections typically moved under twofold, but at worst by over 10⁵ (in Ge). By the later, fuller set of those repeats, about one in nine distances between the minima, and one in seven Huang–Rhys factors, moved by 10% or more. Searching 26 crossings in all coordinates changed their barriers by about 20% of their mean, and lowered 5 by over 0.1 eV. In a small cell, VASP's HSE06 repeated 172 sums of the two relaxation energies to 0.3% of their mean in the wider gaps, and to 0.5% in the narrower. In one more it ended in another electronic state, and was 55% higher. A barrier that rests on an extended curve is rough. Searching 61 defects again, with three times the random moves, found a lower state at 7 of their 183 stable charges (4%).", "definitions": "Q is the mass-weighted distance along the straight line from the higher charge's minimum (x = 0) to the lower's (x = 1). A charge's relaxation energy is its energy at the other's structure above its own minimum. Its phonon energy is from the cell's curvature along Q about that minimum, and its Huang–Rhys factor counts the phonons in its relaxation. A barrier on the curves is the least classical energy at which the two states meet, with the carrier at its band's edge. Tunnelling or a crossing off the line can make a real activation energy far lower, and a repulsive centre's field adds to it. Marcus's is (released − λ)²/4λ, for the mean relaxation energy λ, where the two are within twofold. A capture is inverted if it releases more than the final charge's relaxation energy. Light's energies are vertical ones, between the level and that band's edge. They're given where they lie in the gap and both charges keep the carrier on the defect, and don't show that it glows. A width is at half height, for a Gaussian. It takes one vibration along the line for all those in the cell, and so is narrower than they would give wherever soft and stiff ones both take part. A cross-section is for direct capture by many phonons alone, into one final structure, and is the coefficient over √(3kT/m), with the density-of-states mass. It leaves out capture through excited or hydrogen-like states, other vibrations, Auger capture and light, so a real one can be far larger. The carrier is taken to be in its band, though many oxides trap holes by themselves. A host's atom between the sites, with an empty site beside it, has sometimes just swung aside by about 1 Å, with its bonds whole. A small v is a vacancy.", "notes_with_values_in_HSE06_unless_they_name_another_method": ["Some of these results are doubtful; see the notes after them."], "band_gap_eV": {"HSE06": 8.11, "DD-r²SCAN": 10.15, "HISS": 9.45, "r²SCAN": 7.15}, "level_above_valence_band_eV": {"HSE06": 6.83, "DD-r²SCAN": 8.12, "HISS": 7.65, "r²SCAN": 6.12}, "distance_between_the_minima_u½Å": {"HSE06": 1.19, "DD-r²SCAN": 1.19, "HISS": 1.18, "r²SCAN": 1.16}, "longest_move_of_an_atom_Å": {"HSE06": 0.11, "DD-r²SCAN": 0.11, "HISS": 0.1, "r²SCAN": 0.11}, "part_of_each_relaxation_energy_from_ions_beyond_the_cell_eV": 0.39, "states": [{"charge": -2, "net_spin_μB": 1, "structure_in_HSE06": "One C lies on a 4-fold site of O, with 3 Al at 1.86 to 1.93 Å and 1 Ca at 2.25 Å. One Ca lies on a 6-fold site of Al, with 5 O at 2.09 to 2.30 Å and 1 C at 2.25 Å. Those two atoms are 2.25 Å apart.", "relaxation_energy_eV": {"HSE06": 1.2, "DD-r²SCAN": 1.25, "HISS": 1.25, "r²SCAN": 1.18}, "phonon_energy_meV": {"HSE06": 69, "DD-r²SCAN": 71, "HISS": 72, "r²SCAN": 70}, "Huang_Rhys_factor": {"HSE06": 15.0, "DD-r²SCAN": 16.0, "HISS": 16.0, "r²SCAN": 15.0}}, {"charge": -3, "net_spin_μB": 0, "structure_in_HSE06": "One C lies on a 4-fold site of O, with 3 Al at 1.80 to 1.86 Å and 1 Ca at 2.23 Å. One Ca lies on a 6-fold site of Al, with 5 O at 2.09 to 2.33 Å and 1 C at 2.23 Å. Those two atoms are 2.23 Å apart.", "relaxation_energy_eV": {"HSE06": 1.17, "DD-r²SCAN": 1.21, "HISS": 1.22, "r²SCAN": 1.15}, "phonon_energy_meV": {"HSE06": 68, "DD-r²SCAN": 70, "HISS": 70, "r²SCAN": 68}, "Huang_Rhys_factor": {"HSE06": 15.0, "DD-r²SCAN": 15.0, "HISS": 15.0, "r²SCAN": 15.0}}], "electron_capture": {"reaction": "C_O–Ca_Al(-2) + e⁻ → C_O–Ca_Al(-3)", "centre": "repulsive", "energy_released_eV": {"HSE06": 1.28, "DD-r²SCAN": 2.03, "HISS": 1.79, "r²SCAN": 1.03}, "barrier_on_the_curves_eV": {"HSE06": 0.0, "DD-r²SCAN": 0.14, "HISS": 0.07, "r²SCAN": 0.0}, "Marcus's_barrier_eV": {"HSE06": 0.0, "DD-r²SCAN": 0.13, "HISS": 0.06, "r²SCAN": 0.0}, "emitted_light_eV": {"HSE06": 0.12, "DD-r²SCAN": 0.82, "HISS": 0.57}, "absorbed_light_that_frees_the_carrier_eV": {"HSE06": 2.48, "DD-r²SCAN": 3.28, "HISS": 3.04, "r²SCAN": 2.21}, "direct_multiphonon_cross_section_at_300_K_cm²": {"HSE06": 6.4e-21, "DD-r²SCAN": 6.1e-22, "HISS": 2e-21, "r²SCAN": 5.7e-21}, "its_range_among_the_hybrids_in_decades": 1.0, "in_HSE06": {"coupling_eV_per_u½Å": 0.0044, "coupling_taken_at": "C_O–Ca_Al(-3)", "Sommerfeld_factor_at_300_K": 0.00023, "coefficient_at_300_K_cm³_per_s": 1.2e-13, "cross_section_cm²": {"150 K": 5.2e-22, "450 K": 2e-20}, "its_activation_energy_near_300_K_eV": 0.08}}, "hole_capture": {"reaction": "C_O–Ca_Al(-3) + h⁺ → C_O–Ca_Al(-2)", "centre": "attractive", "energy_released_eV": {"HSE06": 6.83, "DD-r²SCAN": 8.12, "HISS": 7.65, "r²SCAN": 6.12}, "barrier_on_the_curves_eV": {"HSE06": "over 2.5", "DD-r²SCAN": "over 2.5", "HISS": "over 2.5", "r²SCAN": "over 2.5"}, "Marcus's_barrier_eV": {"HSE06": "over 2.5", "DD-r²SCAN": "over 2.5", "HISS": "over 2.5", "r²SCAN": "over 2.5"}, "emitted_light_eV": {"HSE06": 5.63, "DD-r²SCAN": 6.87, "HISS": 6.4, "r²SCAN": 4.95}, "its_width_at_0_K_eV": {"HSE06": 0.74, "DD-r²SCAN": 0.76, "HISS": 0.76, "r²SCAN": 0.74}, "absorbed_light_that_frees_the_carrier_eV": {"HSE06": 8.0, "DD-r²SCAN": 9.33, "HISS": 8.87}, "doubts_on_the_cross_section": "In HSE06 the capture releases over three times its relaxation energy, where one vibration gives far too little, and other routes usually take over. An attractive centre often captures much faster through its hydrogen-like states.", "direct_multiphonon_cross_section_at_300_K_cm²": {"HSE06": "under 1e-24", "DD-r²SCAN": "under 1e-24", "HISS": "under 1e-24", "r²SCAN": "under 1e-24"}, "in_HSE06": {"coupling_eV_per_u½Å": 0.0033, "coupling_taken_at": "C_O–Ca_Al(-2)", "Sommerfeld_factor_at_300_K": 46.0}}, "agreement_between_methods": {"the_level_lies": {"in the gap's upper half": "HSE06, DD-r²SCAN, HISS and r²SCAN"}, "the_lower_barrier_on_the_curves_is": {"the electron's": "HSE06, DD-r²SCAN, HISS and r²SCAN"}, "the_electron's_capture_is": {"inverted": "HSE06, DD-r²SCAN and HISS", "not inverted": "r²SCAN"}, "the_hole's_capture_is": {"inverted": "HSE06, DD-r²SCAN, HISS and r²SCAN"}, "range_of_λ_among_the_hybrids_as_percent_of_its_mean": 4}, "atoms_in_HSE06": {"orbital_that_takes_the_carrier": "By Löwdin's projections at x = 0.5 and one k-point, which can make like atoms differ, it has 72% on C1 (mostly p) and 6% on Ca1 (mostly d), and 0% on the half of the atoms that is furthest from the defect.", "bonds_and_near_distances_that_change_most_Å_from_-2_to_-3": ["Al2–O8 1.981 → 2.074", "Al1–O6 2.063 → 2.150", "Al1–O7 1.955 → 2.041", "Al4–O10 2.003 → 2.089", "Al4–O9 1.997 → 2.074", "Al2–C1 1.881 → 1.807"], "columns": "atom | place at x = 0, in Å from the defect's middle | move to x = 1, in Å | moments at x = 0 and 1, in μB | Bader charges likewise", "nearest_atoms": ["C1 | -0.37 -0.68 0.82 | 0.02 0.02 0.00 | 0.60 0.00 | -2.24 -2.86", "Ca1 | 0.37 0.68 -0.82 | -0.01 -0.01 -0.01 | 0.09 0.00 | 1.49 1.46", "Al1 | -2.10 -0.66 1.51 | 0.06 0.00 -0.06 | 0.05 0.00 | 2.53 2.51", "Al2 | 0.37 -2.09 -0.17 | -0.02 0.04 0.08 | 0.05 0.00 | 2.54 2.52", "Al3 | 0.29 0.74 1.96 | -0.03 -0.03 -0.03 | 0.04 0.00 | 2.55 2.54", "O1 | 1.22 -1.06 -1.59 | 0.02 -0.01 0.00 | 0.00 0.00 | -1.69 -1.69", "O2 | 1.43 2.34 -1.53 | 0.01 0.01 0.00 | 0.01 0.00 | -1.68 -1.69", "O3 | -1.60 0.85 -1.53 | -0.01 0.02 -0.02 | 0.01 0.00 | -1.69 -1.70", "O4 | 1.96 0.84 0.80 | 0.02 0.01 0.00 | 0.00 0.00 | -1.70 -1.70", "O5 | -0.48 2.10 0.78 | 0.01 0.04 -0.01 | 0.01 0.00 | -1.70 -1.71", "O6 | -1.36 -1.96 2.93 | -0.06 -0.05 0.08 | 0.04 0.00 | -1.72 -1.75", "Al4 | 0.33 -2.01 3.67 | -0.02 0.04 -0.08 | 0.01 0.00 | 2.58 2.58", "O7 | -3.53 -0.65 2.85 | 0.00 0.00 0.00 | 0.00 0.00 | -1.73 -1.73", "O8 | 1.06 -3.42 -1.48 | 0.00 -0.01 0.00 | 0.00 0.00 | -1.72 -1.72", "O9 | 1.80 -2.03 5.02 | 0.01 0.00 0.01 | 0.00 0.00 | -1.73 -1.73", "O10 | -0.39 -3.29 5.03 | 0.00 -0.01 0.01 | 0.00 0.00 | -1.73 -1.73"]}, "curves_in_HSE06": {"columns": "x | Q in u½Å | the cell's energy in eV above its own minimum, of C_O–Ca_Al(-2) | of C_O–Ca_Al(-3). Brackets mark a point that the curve leaves out, as one charge's electrons are changing their state there or before it, and a dash one that wasn't obtained.", "points": ["-1.78 | -2.11 | 2.601 | (5.587)", "-1.31 | -1.55 | 1.401 | 4.004", "-0.86 | -1.02 | 0.601 | 2.634", "-0.41 | -0.49 | 0.141 | 1.539", "0.00 | 0.00 | 0.000 | 0.772", "0.25 | 0.30 | 0.050 | 0.435", "0.50 | 0.59 | 0.202 | 0.194", "0.75 | 0.89 | 0.454 | 0.049", "1.00 | 1.19 | 0.807 | 0.000", "1.43 | 1.69 | 1.637 | 0.141", "1.88 | 2.23 | 2.832 | 0.601", "2.33 | 2.77 | 4.376 | 1.402", "2.81 | 3.34 | 6.344 | 2.604"]}, "repeats": {"HSE06_in_80_sites_at_one_k_point": {"level_above_valence_band_eV": 6.9, "distance_u½Å": 1.12, "relaxation_energies_eV": [1.2, 1.18], "barriers_eV": {"electron": 0.0, "hole": "over 2.5"}, "sum_of_that_cell's_own_two_relaxation_energies_at_those_structures_eV": {"HSE06 in our DFT code": 1.327, "HSE06 in VASP 6.6.1, at 600 eV": 1.327, "the RPA on HSE06's orbitals, in our DFT code, for which one k-point is rough, above all in a narrow gap": 1.347}}, "HSE06_in_380_sites_at_one_k_point": {"level_above_valence_band_eV": 6.83, "distance_u½Å": 1.28, "relaxation_energies_eV": [1.22, 1.16], "barriers_eV": {"electron": 0.0, "hole": "over 2.5"}, "cross_sections_at_300_K_cm²": {"electron": 3.9e-21, "hole": "under 1e-24"}}, "electron's_barrier_in_HSE06_by_a_search_in_all_coordinates_eV": "0.00, by extrapolation"}, "host_crystal": {"primitive_cell_Å": ["-4.7596 0.0000 0.0000", "2.3798 -4.1219 0.0000", "-2.3798 1.3740 4.3321"], "supercell_matrix": [[-2, -3, -1], [0, 2, -1], [3, 0, -1]], "nearest_image_Å": 12.7, "means_over_directions_in_r²SCAN": {"optical_permittivity": 3.1, "static_permittivity": 10.1, "mean_longitudinal_optical_phonon_meV": 108}, "masses_of_one_band_and_valley_in_HSE06": {"electron": {"density_of_states": 0.38, "harmonic_mean": 0.38}, "hole": {"density_of_states": 2.1, "harmonic_mean": 0.9}}}, "notes_on_the_results": {"notes_with_values_in_HSE06_unless_they_name_another_method": ["This C_O–Ca_Al(-3) lies 1.75 eV above the lowest that was found at that charge, which is no longer the defect as it's named. The level between the two charges' lowest states is at 5.08 eV from the valence band's edge.", "In the search for starts this pair at -2 and -3 lay above its separated parts at every Fermi level, so there it isn't bound, and would last only while they can't move."]}, "run_times": ["HSE06 relaxation and search for lower electronic states in our DFT code, 4 runs (190 atoms): 18 to 25 s each on one H100.", "HSE06 in our DFT code: both charges' relaxations, the points of both curves, and the searches for lower electronic states, 3 runs (80 to 380 atoms): 82 to 412 s each on one H100.", "HSE06 relaxation of the perfect supercell, and band edges in the primitive cell, in our DFT code, 3 runs (80 to 380 atoms): 9 to 22 s each on one H200.", "HSE06 electron–phonon couplings with the band edges in our DFT code, 2 runs (190 to 380 atoms): 102 to 366 s each on one H100.", "DD-r²SCAN in our DFT code: both charges' relaxations, the points of both curves, and the searches for lower electronic states (190 atoms): 252 s on one H100.", "DD-r²SCAN relaxation of the perfect supercell, and band edges in the primitive cell, in our DFT code (190 atoms): 14 s on one H200.", "HISS in our DFT code: both charges' relaxations, the points of both curves, and the searches for lower electronic states (190 atoms): 214 s on one H100.", "HISS relaxation of the perfect supercell, and band edges in the primitive cell, in our DFT code (190 atoms): 28 s on one H200.", "r²SCAN in our DFT code: both charges' relaxations, the points of both curves, and the searches for lower electronic states (190 atoms): 740 s on 32 vCPUs (Intel Xeon 6975P-C).", "r²SCAN relaxation of the perfect supercell, and band edges in the primitive cell, in our DFT code (190 atoms): 12 s on 32 vCPUs (AMD EPYC).", "HSE06 search for the two states' crossing in all coordinates, in our DFT code (190 atoms): 167 s on one H100.", "two points in the RPA on HSE06's orbitals in our DFT code, in the small cell, 2 runs (80 atoms): 76 to 119 s each on one H100."]}